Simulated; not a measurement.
{"formula": "LaIr4In2Ge4", "space_group": "I-42m", "property": "orbital make-up of the electronic states", "method": {"name": "r²SCAN, with Löwdin's projections of the states", "program": "our DFT code", "known_error": "In our tests on 61 crystals, our DFT code and VASP agreed within 0.05 eV on a centre and 1 point on a share nine times in ten, but another choice of orbitals often changes a share by 10 to 60% of itself, and typically moves a centre by 0.1 eV, or by 0.3 for an early metal's d and 0.7 for a metal's p."}, "notes": ["Our DFT code projects the states on free atoms' orbitals, made orthogonal by Löwdin's method, and our own script averages over energy, so counts and shares are approximate.", "A shell's centre is the mean energy of the middle 80% of its filled states, over all its element's atoms, and its marks are the means around their 10% and 90% points. Its count includes its share of the bonds, so a formally empty shell has one too.", "Energies are from the Fermi level, and states are counted down to −12 eV, or −17 for La 5d, In 5s, In 5p, Ge 4s and Ge 4p. A shell may have gaps between its marks, so its centre is a mean and needn't be a level. Weight in a distant band can pull a mark far out, and the centre too.", "Densities of states are of both spins, and are converged to about 5%, except beside narrow peaks and in dips. Those at the Fermi level are averaged over about 0.1 eV, so beside a steep edge they take in its tail.", "The rest of the states lies in shells that aren't named, such as most elements' outer s, or in no orbital, as between the atoms. Most metals' empty p shells aren't projected on, so their neighbours' counts and shares take in part of that weight.", "The d shell of La is wide enough to take in part of the neighbours' states, so its weight in the filled states and at the Fermi level can be too high.", "The f shell of La is empty in the free atom, so its count is mixed in from other states, and its weight in the filled states and at the Fermi level depends much on the projection.", "These states are calculated without spin–orbit coupling, which would split In 5p and Ir 5d."], "structure": {"cell": {"a": 6.959, "c": 8.717}, "sites": [["La", "2a", 0, 0, 0], ["Ir", "8i", 0.1665, 0.1665, 0.4], ["In", "4c", 0, 0.5, 0], ["Ge", "8i", 0.1782, 0.1782, 0.6909]], "relaxed_in": "r²SCAN", "starting_structure": "a calculated one, made by putting other elements into a structure from the Materials Project or the Crystallography Open Database and relaxing it with the learned potential PET-OMat"}, "values": {"filled_shells": {"La 5d": {"electrons_per_atom": 2.1, "centre_eV": -3.08, "lower_mark_eV": -8.2, "upper_mark_eV": -0.8}, "La 4f": {"electrons_per_atom": 0.2, "centre_eV": -2.05, "lower_mark_eV": -5.1, "upper_mark_eV": -0.6}, "Ir 5d": {"electrons_per_atom": 8.1, "centre_eV": -3.32, "lower_mark_eV": -5.9, "upper_mark_eV": -1.5}, "In 5s": {"electrons_per_atom": 1.2, "centre_eV": -6.0, "lower_mark_eV": -9.0, "upper_mark_eV": -1.8}, "In 5p": {"electrons_per_atom": 1.8, "centre_eV": -4.07, "lower_mark_eV": -10.0, "upper_mark_eV": -1.0}, "Ge 4s": {"electrons_per_atom": 1.4, "centre_eV": -9.35, "lower_mark_eV": -11.1, "upper_mark_eV": -4.2}, "Ge 4p": {"electrons_per_atom": 2.7, "centre_eV": -3.97, "lower_mark_eV": -6.9, "upper_mark_eV": -1.2}}, "states_at_the_fermi_level_per_eV_per_atom": 0.26, "mean_states_per_eV_per_atom_in_ranges_from_the_fermi_level": {"−1.5 to 0 eV": 0.37, "−0.3 to 0 eV": 0.25, "0 to 0.3 eV": 0.27, "0 to 1.5 eV": 0.33}, "shares_at_the_fermi_level_percent": {"Ir 5d": 44, "Ge 4p": 21, "In 5p": 15, "La 5d": 12, "Ge 4s": 2, "La 4f": 2, "In 5s": 1, "the rest": 3}, "states_at_the_fermi_level_per_eV_per_atom_of_its_element": {"La 5d": 0.35, "La 4f": 0.061, "Ir 5d": 0.32, "In 5s": 0.015, "In 5p": 0.22, "Ge 4s": 0.017, "Ge 4p": 0.15}}, "ground_state": {"method": "r²SCAN", "program": "our DFT code", "energy_above_hull_meV_per_atom": 0, "magnetic_order": "none"}, "notes_on_the_results": {"notes": ["Within 1.5 eV of the Fermi level the density of states, per eV and atom and averaged over about 0.1 eV, is highest (0.78) at the upper end of that range. Within 1.5 eV of the Fermi level it is lowest (0.015) at −0.55 eV."]}, "run_times": {"this_property": ["Our DFT code, r²SCAN single point with density of states (11 atoms, 7×7×7 k-mesh, 14×14×14 k-mesh for the density of states): 50 s on 16 vCPUs (AMD EPYC)."]}}